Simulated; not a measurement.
{"formula": "Tl2BaNbCl8", "space_group": "P2/m", "property": "refractive index and optical absorption", "method": {"name": "r²SCAN+rVV10 by independent particles, moved to HSE06's gap, without excitons, local fields, phonons or spin–orbit coupling", "program": "dft", "known_error": "We have no test on magnets, and in our tests on 54 other crystals with direct gaps over 1.2 eV, it missed the refractive index measured below the gap by 3% on average."}, "notes": ["Spin–orbit coupling, which is left out, may change the gap and this spectrum.", "The onsets share the error of HSE06's gap. In our one test on a magnet of a 4d or 5d metal HSE06's gap was about 2 eV wider than the measured one, and in 44 magnetic insulators of 3d metals it missed by 0.7 eV on average.", "The remaining notes are on the crystal's structure and ground state.", "Without a U, the gap in r²SCAN+rVV10 of a compound with moments on an open d shell can be several times too narrow.", "r²SCAN+rVV10 can choose the wrong magnetic order, or give one to a crystal that really has none."], "caution": "Some of these results are doubtful; see the notes after them.", "values": {"refractive_index_at_long_wavelengths": 1.95, "electronic_permittivity": 3.78, "refractive_index_at_589_nm": 2.01, "refractive_index_at_589_nm_by_polarisation": {"at 30° from a": 1.91, "along b": 2.0, "at 46° from c": 2.12}, "birefringence_at_long_wavelengths": 0.169, "birefringence_at_589_nm": 0.209, "abbe_number": null, "onset_of_direct_absorption_at_1_per_μm_eV": 3.11, "onset_above_band_gap_eV": 1.28, "onset_of_direct_absorption_at_10_per_μm_eV": 3.31, "direct_absorption_at_589_nm_per_μm": 0.25, "efficiency_of_an_ideal_solar_cell_0.5_μm_thick_by_direct_absorption_percent": 4.2}, "structure": {"cell": {"a": 5.682, "b": 8.956, "c": 7.451, "beta": 106.22}, "sites": [["Tl", "2i", 0, 0.2552, 0], ["Ba", "1g", 0.5, 0, 0.5], ["Nb", "1h", 0.5, 0.5, 0.5], ["Cl", "2m", -0.0335, 0, 0.2537], ["Cl", "2n", 0.0891, 0.5, 0.3205], ["Cl", "4o", 0.4344, 0.3, 0.7109]], "relaxed_in": "r²SCAN+rVV10", "starting_structure": "a calculated one from the Alexandria database"}, "ground_state": {"method": "r²SCAN+rVV10", "program": "dft", "energy_above_hull_meV_per_atom": 101, "magnetic_order": "antiferromagnetic"}, "notes_on_the_results": {"notes": ["Every transition is moved up by 1.15 eV, which makes the least direct gap 1.82 eV, as in HSE06. That is also its band gap.", "The transition across r²SCAN+rVV10's least direct gap is forbidden or nearly so: its Kane energy 2|p|²/m is under 0.01 eV. No transition at that point up to 3.0 eV higher has a mean Kane energy of 1 eV.", "Direct absorption that is under 1 per μm, but can still matter in a thick piece, begins at the least direct gap of 1.82 eV.", "Some polarisation reaches 1 per μm at 1.96 eV, but from 2.04 to 3.09 eV none does, and only at 3.56 eV do they all. The first polarisation lies at 51° from c and the last at 24° from a, 79° apart. In between, the strongest absorption falls back to 0.00 per μm, at 2.78 eV.", "Up to 9 eV, the mean ε₂, smoothed by 0.1 eV, has peaks of 2.1 at 3.8 eV and 5.8 at 8.1 eV.", "Light of 589 nm lies above the direct gap, so the index there is the real part of a complex one, which we haven't tested and which can change fast with the wavelength. The mean index rises by 0.0620 from 656 to 486 nm, for an Abbe number of 16.3, which doesn't count, since the crystal absorbs at or near those wavelengths.", "Sunlight (AM1.5G) offers 19.0 mA/cm² above the band gap of 1.82 eV, of which a film 500 nm thick on a mirror, with no reflection at its front, absorbs 3.1. With only the radiative loss of a perfect absorber with that gap, a film's efficiency would be 4.2%. That is as uncertain as the absorption near the edge.", "The shift exceeds the gap that it corrects, so the strength of the absorption near the edge is uncertain. Where that absorption is strong, the index is uncertain too, even at long wavelengths. In a magnet one shift for all transitions is crude, and those within an ion's own shell, which colour many such crystals, are missing. With Tl, spin–orbit coupling could lower the edge by anything from almost nothing to about 1.2 eV, and no value from this spectrum is corrected for that. If p, d or f levels of Tl form a band edge, spin–orbit coupling mixes them, which can brighten a weak or forbidden transition, though not one that parity forbids, and can shrink the spread between polarisations.", "A weaker band lies below the main absorption, and the onset at 1 per μm may be either's.", "The remaining notes are on the crystal's structure and ground state.", "The crystal's relaxation moved far from the starting structure."]}, "run_times": {"this_property": ["HSE06 single point with band energies (24 atoms, 12 k-points, bands at 5 k-points, spin-polarised): 88 s on 32 vCPUs (Intel Xeon).", "r²SCAN+rVV10 single point with independent-particle optics (24 atoms, 60 k-points, 252 bands, k·p interpolation between the k-points, spin-polarised): 4.1 min on 16 vCPUs (Intel Xeon).", "r²SCAN+rVV10 single point with independent-particle optics (24 atoms, 60 k-points, 1 k-point for the optics, 58 empty bands, spin-polarised): 98 s on 16 vCPUs (Intel Xeon).", "Together these used 2.3 vCPU-hours."]}}